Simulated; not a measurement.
{"formula": "DyAuPb", "space_group": "F-43m", "property": "Seebeck coefficient against doping and temperature", "of": {"carriers": "electrons"}, "method": {"name": "Boltzmann equation at a constant relaxation time, on HSE06's bands without spin–orbit coupling, as our own script fitted them to its levels and r²SCAN's", "program": "Our DFT code and BoltzTraP2 26.3.1", "known_error": "In our tests on five undoped semimetals at 300 K, it had the wrong sign in two, and missed the measured coefficients by 8 to 79 μV/K, while it gave another, Fe₂VAl, a false gap of about 1 eV. In later tests with our DFT code on ScAs and WSi₂, whose bands overlap by over 1 eV, it had the right signs, and missed their small coefficients by up to 7 μV/K. Our only test on a doped crystal whose bands overlap by over 0.1 eV in r²SCAN was Cu₃SbSe₄, which is really a semiconductor, and there it missed measured coefficients by up to 370 μV/K. Those tests were with spin–orbit coupling."}, "notes": ["The undoped values hang on the gap, and the coefficient above all on the assumption that electrons and holes have the same relaxation time.", "Each mass is that of one parabolic band with as many electrons and the same conductivity or Seebeck coefficient. Those are of the electrons alone, and count the undoped crystal's own among them.", "While one sign of carrier conducts, the coefficient depends on how the relaxation time changes with energy, and not on its length. The second set of values has scattering in proportion to the density of states, which in doped crystals missed measurements by more, nearly always falling short, and sometimes had the wrong sign.", "The highest power factor is sought among the dopings of 10¹⁷ to 10²¹ per cm³ that give the coefficient the carriers' own sign, and leave the Fermi level within 0.5 eV of the gap.", "Doping only moves the Fermi level in the static crystal's bands, which is crude at 10²¹ per cm³. Phonon drag and polarons are left out, and whether the crystal can be so doped or so heated isn't calculated.", "The remaining notes are on the crystal's structure and ground state.", "Dy is calculated as trivalent, with its 4f electrons held in the core, so their moment and levels are left out. Its PAW file is pslibrary's, regenerated with an added f projector that was set by agreement with VASP.", "The ground state's values with spin–orbit coupling are our DFT code's without it, plus the changes that VASP finds in r²SCAN, since our DFT code can't add it with our PAW files that hold 4f electrons in the core."], "caution": "Some of these results are doubtful; see the notes after them.", "values": {"net_doping_per_cm3": [1e+18, 1e+19, 1e+20, 1e+21], "seebeck_coefficient_microvolt_per_K": {"300 K": [-66, -195, -130, -30], "600 K": [-29, -61, -165, -60], "900 K": [-22, -35, -125, -89]}, "seebeck_coefficient_with_scattering_by_density_of_states_microvolt_per_K": {"300 K": [-40, 8, 97, -14], "600 K": [-30, -22, 39, -27], "900 K": [-18, -17, 3, -30]}, "conductivity_over_relaxation_time_1e18_per_ohm_m_s": {"300 K": [1.0, 1.5, 9.6, 80], "600 K": [5.1, 5.2, 10, 78], "900 K": [11, 11, 14, 77]}, "undoped_seebeck_coefficient_microvolt_per_K": {"300 K": -40, "600 K": -26, "900 K": -21}, "undoped_seebeck_coefficient_with_scattering_by_density_of_states_microvolt_per_K": {"300 K": -46, "600 K": -31, "900 K": -19}, "undoped_conductivity_over_relaxation_time_1e18_per_ohm_m_s": {"300 K": 0.99, "600 K": 5.1, "900 K": 11}, "undoped_carriers_of_each_sign_per_cm3": {"300 K": 4.6e+18, "600 K": 2.8e+19, "900 K": 6.5e+19}, "fermi_level_above_the_conduction_band_bottom_eV": {"300 K": [0.04, 0.06, 0.14, 0.4], "600 K": [0.03, 0.04, 0.12, 0.39], "900 K": [0.03, 0.03, 0.09, 0.38]}, "conductivity_mass_in_electron_masses": {"300 K": [0.23, 0.25, 0.29, 0.35], "600 K": [0.3, 0.3, 0.31, 0.36], "900 K": [0.32, 0.32, 0.32, 0.37]}, "seebeck_mass_in_electron_masses": {"300 K": [0.76, 0.91, 1.1, 0.99], "600 K": [1.0, 1.0, 1.0, 1.0], "900 K": [1.0, 1.0, 1.0, 1.1]}, "highest_power_factor_over_relaxation_time_1e10_W_per_m_K2_s": {"300 K": 16, "600 K": 38, "900 K": 64}, "doping_at_that_power_factor_per_cm3": {"300 K": 9e+19, "600 K": 3e+20, "900 K": 6e+20}, "seebeck_coefficient_at_that_power_factor_microvolt_per_K": {"300 K": -135, "600 K": -125, "900 K": -113}, "gap_of_these_bands_eV": 0.0}, "structure": {"cell": {"a": 6.775}, "sites": [["Dy", "4a", 0, 0, 0], ["Au", "4c", 0.25, 0.25, 0.25], ["Pb", "4b", 0.5, 0.5, 0.5]], "relaxed_in": "r²SCAN", "starting_structure": "a measured one from the Crystallography Open Database"}, "ground_state": {"method": "r²SCAN", "program": "our DFT code", "energy_above_hull_meV_per_atom": 0, "magnetic_order_without_4f_moments": "none"}, "notes_on_the_results": {"notes": ["The bands are r²SCAN's, corrected by a fit to HSE06's own levels at 78 k-points. Near the edges the fit misses a point that is left out of it by about 11 meV, on average.", "The bands have next to no gap or overlap, against next to no gap or overlap in r²SCAN. A narrow gap or an overlap can change much with the method, and these results with it. The 4f electrons of Dy are held in the core. That leaves out their moments, which would scatter the carriers, and their levels, which may lie in the gap and trap them.", "Within 0.3 eV of their bottom, the conduction bands have minima at Γ (one valley) and at X (3 valleys, 0.10 eV higher). Valleys with a barrier of under 15 meV between them count as one. Where two bands cross, the interpolation can make the crossing look like a valley.", "These bands leave out spin–orbit coupling, which our DFT code can't give with the PAW files that we made to hold 4f in the core. It would change the coefficient wherever it splits or moves a band's edge. In VASP's r²SCAN, the bands have an overlap of 0.13 eV with it, and a gap or overlap of under 0.05 eV without.", "The sums count the calculated bands' states within 1.2 eV of the band edges, with BoltzTraP2's limit on the Fermi function's argument (fd._FD_XMAX) set to 60. For the second set, our script finds the mean squared velocity at each energy in bins of 0.005 meV, on up to eight randomly shifted k-meshes.", "BoltzTraP2 interpolated the bands from 173 k-points that symmetry leaves distinct, and misses further points near the edges by about 3 meV. As a check, the sums were repeated with those further points in the interpolation, and on a coarser mesh of the interpolated bands, each time with other random shifts. That changes the given tables of Seebeck coefficients and conductivities by 3% or less, with a coefficient's size taken as at least 86 μV/K and at most 500.", "If the real crystal has a gap, even HSE06 may leave it too narrow or closed, since the structure was relaxed without one, which can move the bonds that set it.", "The undoped crystal's own electrons and holes change the coefficient by 10 μV/K or more up to 10¹⁹ per cm³ at 300 K, up to 10²⁰ at 600 K and up to 10²⁰ at 900 K, and the second set's often at heavier doping and lower temperature too. Those values hang on the gap, and on giving electrons and holes the same relaxation time.", "The remaining notes are on the crystal's structure and ground state.", "The ground state's bands, in r²SCAN, touch or overlap only slightly, and that functional can close a real gap."]}, "run_times": {"this_property": ["Our DFT code, r²SCAN single point with band energies, 5 runs (3 atoms, 9×9×9 k-mesh): from 9 s (bands at 84 k-points) to 11 s (bands at 82 k-points) on 4 vCPUs (Intel Xeon), summing to 48 s.", "Gaussian-process model of a hybrid's correction to the bands, 4 runs: 1 to 2 s each on 4 vCPUs (AMD EPYC), summing to 5 s.", "Our DFT code, HSE06 single point with band energies, 3 runs (3 atoms, 5×5×5 k-mesh, light settings): from 71 s (bands at 20 k-points) to 1.7 min (bands at 28 k-points) on 16 vCPUs (Intel Xeon), summing to 4.1 min.", "BoltzTraP2, band interpolation and Boltzmann transport, 3 runs (3 atoms, 4 bands): from 28 s (209 irreducible k-points) to 50 s (173 irreducible k-points) on 4 vCPUs (AMD EPYC), summing to 1.8 min.", "BoltzTraP2, band interpolation and search for valleys (3 atoms, 4 bands, 173 irreducible k-points): 16 s on 4 vCPUs (AMD EPYC).", "Together these used 77 vCPU-minutes."]}}